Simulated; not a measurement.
{"formula": "Sn2Se3", "space_group": "Cc", "property": "Bader charges", "method": {"name": "r²SCAN+rVV10, with Bader's analysis of the density", "program": "our DFT code", "known_error": "In our tests on over 100 crystals, our DFT code's and VASP's mean charges of an element differed by 0.01 e in the median, and by about 0.3 e at most, in perchlorates, where our DFT code's match a calculation with all the electrons."}, "notes": ["Sites are numbered by element in the order of the structure's list, and are given only where an element's atoms differ by 0.05 e or more.", "A Bader charge is not an oxidation state: in a salt it's usually smaller, and in an alloy it also counts how the atoms share the space.", "Our own script averages the atoms' charges, and gives any maximum of the density on a bond between two like atoms of a non-metal or metalloid to those atoms.", "The values leave out spin–orbit coupling."], "caution": "The crystal's structure or ground state is in some doubt; see the notes after the results.", "values": {"mean_charges_e": {"Sn": 1.07, "Se": -0.71}, "charges_of_unlike_sites_e": {"Sn1": 1.23, "Sn2": 0.92}, "mean_basin_volumes_Å3": {"Sn": 23.8, "Se": 36.3}}, "structure": {"cell": {"a": 7.403, "b": 11.438, "c": 7.873, "beta": 109.79}, "sites": [["Sn", "4a", 0, 0.0203, 0], ["Sn", "4a", 0.0562, 0.3924, 0.0997], ["Se", "4a", 0.2369, -0.026, 0.3203], ["Se", "4a", 0.2689, 0.3539, 0.8898], ["Se", "4a", 0.3139, 0.2902, 0.4459]], "relaxed_in": "r²SCAN+rVV10", "starting_structure": "a calculated one from the Alexandria database"}, "ground_state": {"method": "r²SCAN+rVV10", "program": "our DFT code", "energy_above_hull_meV_per_atom": 125, "magnetic_order": "none"}, "notes_on_the_results": {"notes": ["The remaining notes are on the crystal's structure and ground state.", "The crystal's relaxation moved far from the starting structure.", "The crystal's strongest bonds, judged by their lengths, formed chains before its relaxation, and now form a three-dimensional network.", "Another structure of this formula, one built by analogy with a form of Sn₂S₃, in space group Pnma, lies 119 meV per atom below the crystal.", "At its size, the gap in r²SCAN+rVV10 is typically 20 to 40% too narrow, by our tests, and can be under half the real one."]}, "run_times": {"this_property": ["Our DFT code, r²SCAN+rVV10 single point with Bader charges (10 atoms, 135 k-points): 19 s on 16 vCPUs (AMD EPYC)."]}}